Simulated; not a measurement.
{"material": "amorphous Zr₇₅Lu₁₆Y₉ oxide", "family": "amorphous high-κ oxides", "design": {"base": "Zr", "second": "Lu", "second_percent": 16, "third": "Y", "third_percent": 9, "fourth": null, "fourth_percent": 0, "nitrogen": 0}, "nominal_atomic_percent": {"Lu": 5.57, "O": 65.22, "Y": 3.13, "Zr": 26.09}, "method": "One cell of this glass, which learned potentials quenched from the melt and DFT then relaxed. One cell's values scatter about the glass's. Springs kept the hot anions from pairing. So fast a quench leaves more disorder than a real glass has, and the composition may really crystallise or unmix. VASP then calculated the cells in r²SCAN+rVV10 at one k-point, without spin. A cell counts as relaxed if no force is over 0.15 eV/Å. A learned potential proposes how the ions follow a strain or a field, and directions in which it slides are pinned. That can leave one cell's modulus a fifth too high. The moduli are Voigt's averages, an upper bound. Neighbours are counted within 1.32 times the cation's usual distance to its three nearest anions, and their means are over the cations. The mean bond length averages each kind of bond's median. The formation energy is from the elements' crystals and molecules, whose runs had their own cutoff and k-meshes, with no correction. The electrons' responses are plain r²SCAN's. The spectrum is of independent electrons on a finer mesh, with the empty bands raised by HSE06's shift. Tauc's line is fitted where α is 30,000 to 200,000 per cm, and no gap is given where it ends well below the cells' lowest transitions. The index is at 633 nm, from ε∞ in a finite field, with that spectrum's dispersion.", "check_against_measurements": {"summary": "Against measurements on dense films and bulk glasses of oxides and oxynitrides, this method's mean error, and its root-mean-square error in a change, were: density 1% low and 5% (45 cases); Young's modulus 18% low and 21% (29 cases); index 1% high and 3% (34 cases); dielectric constant κ 3% low and 37% (76 cases); Tauc gap 13% low and 23% (31 cases, and 1 with no value). Over amorphous materials of all sorts, they were 1% high and 2% for 50 bond lengths, and 1% high and 13% for 53 coordination numbers. No formation energy or thermal conductivity was compared.", "properties": {"density": {"bar": "met", "least_change_taken_as_resolved": "12%"}, "Young's modulus": {"bar": "missed, with an error in a change of 21% (23% among films), against a bar of 11% and 64% for predicting no change", "least_change_taken_as_resolved": "26%"}, "refractive index": {"bar": "missed, with an error in a change of 4.1% among films, against a bar of 3.5% and 19% for predicting no change", "least_change_taken_as_resolved": "7%"}, "dielectric constant κ": {"bar": "missed, with an error in a change of 37% (45% among films), against a bar of 15% and 90% for predicting no change", "least_change_taken_as_resolved": "57%"}, "Tauc gap": {"bar": "missed, with an error in a change of 23%, against a bar of 9% and 39% for predicting no change", "least_change_taken_as_resolved": "26%"}, "mean bond length": {"bar": "missed, with an error in a change of 2.7% among films, against a bar of 2% and 22% for predicting no change", "least_change_taken_as_resolved": "4%"}, "mean coordination number": {"bar": "missed, with an error in a change of 13% (15% among films), against a bar of 10% and 69% for predicting no change", "least_change_taken_as_resolved": "17%"}}}, "known_limit": "In the comparison with measurements, five of nine films with much La or Zr had a calculated κ of 1.6 to 1.8 times the measured one, though two of LaLuO₃ had a third too little. So a rise in κ that comes from adding either may not be real.", "atoms_in_the_cell": {"Lu": 6, "O": 67, "Y": 4, "Zr": 26}, "density_g_per_cm3": 6.331, "youngs_modulus_gpa": 172.324, "mean_coordination": 6.778, "mean_bond_length_angstrom": 2.192, "formation_energy_ev_per_atom": -3.715, "bulk_modulus_gpa": 142.142, "shear_modulus_gpa": 66.384, "failures": [], "structure_from_the_learned_potential": {"cubic_cell_side_angstrom": 10.846, "positions_angstrom": {"Lu": [[3.344, 1.878, 10.049], [7.709, 2.321, 4.199], [10.599, 7.117, 0.186], [1.586, 4.584, 3.728], [1.446, 4.535, 0.509], [1.501, 1.425, 3.253]], "O": [[5.519, 5.793, 1.753], [2.588, 6.708, 0.621], [5.132, 8.447, 1.958], [10.148, 9.218, 0.527], [6.773, 5.982, 9.911], [3.759, 8.981, 8.267], [8.808, 3.391, 2.782], [1.09, 6.007, 9.534], [5.644, 4.37, 4.245], [7.238, 5.489, 7.606], [5.915, 1.766, 2.85], [2.71, 6.865, 4.117], [3.191, 4.765, 2.239], [4.456, 0.554, 8.756], [9.292, 3.079, 8.023], [0.666, 2.869, 4.625], [2.453, 8.674, 2.371], [7.102, 0.405, 8.995], [7.448, 8.723, 10.042], [9.187, 1.799, 5.722], [5.516, 7.432, 5.18], [3.636, 2.695, 3.877], [7.526, 10.75, 6.305], [0.965, 8.553, 9.536], [10.786, 8.033, 3.365], [5.017, 5.34, 6.618], [6.343, 8.717, 7.596], [10.155, 4.151, 0.242], [1.692, 3.125, 9.698], [2.303, 6.942, 7.503], [5.032, 7.926, 10.272], [10.439, 0.854, 10.226], [4.892, 2.936, 0.393], [9.402, 0.576, 8.038], [8.15, 6.275, 3.837], [8.031, 0.511, 0.522], [10.449, 5.825, 6.736], [0.981, 0.34, 6.95], [9.375, 8.841, 8.096], [2.735, 4.813, 5.694], [1.898, 0.493, 9.186], [8.136, 4.074, 5.516], [10.477, 5.262, 4.293], [1.004, 3.091, 2.039], [0.399, 10.507, 4.228], [3.632, 1.212, 6.101], [6.072, 2.125, 5.756], [0.376, 5.853, 1.874], [9.473, 6.587, 9.222], [7.864, 8.873, 1.975], [8.577, 6.454, 0.983], [0.298, 8.345, 6.013], [0.197, 0.303, 1.844], [4.01, 3.356, 7.908], [3.164, 10.792, 3.531], [2.953, 9.382, 10.79], [8.786, 9.076, 4.6], [0.861, 3.183, 7.18], [7.8, 3.096, 0.3], [2.61, 0.832, 0.995], [8.069, 7.32, 6.219], [3.866, 5.645, 9.282], [6.644, 3.012, 8.76], [5.476, 10.843, 0.532], [5.964, 10.168, 4.034], [3.05, 9.055, 5.78], [8.512, 0.526, 3.067]], "Y": [[9.726, 2.151, 1.189], [9.902, 10.418, 6.099], [2.13, 4.683, 8.052], [8.617, 4.486, 9.606]], "Zr": [[1.098, 10.364, 0.037], [7.724, 1.727, 7.33], [7.763, 7.378, 8.367], [3.773, 10.049, 1.599], [6.882, 5.639, 5.454], [3.689, 6.884, 2.201], [2.977, 7.522, 9.613], [1.722, 8.982, 4.245], [9.788, 7.103, 4.996], [2.918, 10.65, 7.403], [6.925, 9.02, 5.547], [9.343, 5.253, 2.434], [3.64, 6.941, 5.909], [6.532, 1.82, 10.507], [4.244, 3.457, 5.865], [10.186, 3.715, 5.917], [5.509, 4.795, 8.597], [8.864, 10.283, 9.691], [9.777, 9.69, 2.68], [0.191, 7.384, 7.942], [0.31, 1.705, 8.386], [4.736, 0.893, 4.44], [6.64, 7.296, 0.762], [5.473, 9.64, 9.239], [6.886, 10.538, 2.135], [4.93, 3.779, 2.385]]}}, "structure_relaxed_by_dft": {"cubic_cell_side_angstrom": 10.834, "positions_angstrom": {"Lu": [[3.374, 1.908, 9.954], [7.693, 2.305, 4.196], [10.622, 7.121, 0.22], [1.578, 4.6, 3.717], [1.471, 4.536, 0.496], [1.51, 1.42, 3.264]], "O": [[5.511, 5.795, 1.757], [2.53, 6.728, 0.607], [5.118, 8.46, 1.953], [10.128, 9.227, 0.511], [6.772, 5.97, 9.92], [3.774, 8.928, 8.226], [8.813, 3.382, 2.799], [1.074, 6.0, 9.509], [5.646, 4.355, 4.238], [7.231, 5.479, 7.618], [5.909, 1.743, 2.834], [2.709, 6.883, 4.086], [3.186, 4.783, 2.212], [4.458, 0.522, 8.689], [9.292, 3.073, 8.031], [0.662, 2.871, 4.623], [2.404, 8.697, 2.306], [7.096, 0.405, 9.004], [7.428, 8.72, 10.046], [9.179, 1.786, 5.723], [5.509, 7.409, 5.191], [3.636, 2.694, 3.862], [7.507, 10.74, 6.303], [0.981, 8.557, 9.529], [10.759, 8.018, 3.342], [5.005, 5.303, 6.634], [6.342, 8.709, 7.597], [10.145, 4.19, 0.277], [1.662, 3.119, 9.669], [2.299, 6.932, 7.488], [5.025, 7.884, 10.268], [10.449, 0.868, 10.216], [4.89, 2.938, 0.383], [9.391, 0.573, 8.04], [8.13, 6.249, 3.846], [8.046, 0.52, 0.545], [10.437, 5.808, 6.752], [0.974, 0.319, 6.931], [9.364, 8.838, 8.088], [2.741, 4.829, 5.678], [1.91, 0.488, 9.152], [8.111, 4.05, 5.542], [10.447, 5.256, 4.306], [1.006, 3.081, 2.03], [0.386, 10.488, 4.214], [3.589, 1.211, 6.079], [6.043, 2.119, 5.758], [0.405, 5.834, 1.921], [9.46, 6.601, 9.242], [7.852, 8.866, 1.988], [8.582, 6.465, 0.999], [0.307, 8.329, 6.001], [0.203, 0.311, 1.835], [3.985, 3.319, 7.93], [3.164, 10.761, 3.52], [3.014, 9.41, 10.72], [8.776, 9.052, 4.601], [0.865, 3.173, 7.153], [7.807, 3.112, 0.325], [2.616, 0.855, 0.963], [8.064, 7.303, 6.228], [3.839, 5.614, 9.286], [6.637, 3.008, 8.769], [5.491, 10.83, 0.517], [5.951, 10.158, 4.05], [3.05, 9.045, 5.75], [8.496, 0.512, 3.089]], "Y": [[9.746, 2.16, 1.193], [9.887, 10.4, 6.095], [2.107, 4.681, 8.024], [8.619, 4.495, 9.602]], "Zr": [[1.116, 10.371, 0.026], [7.713, 1.717, 7.337], [7.754, 7.372, 8.372], [3.768, 10.07, 1.571], [6.874, 5.621, 5.465], [3.662, 6.904, 2.175], [2.983, 7.509, 9.585], [1.714, 8.962, 4.215], [9.768, 7.098, 4.994], [2.908, 10.601, 7.371], [6.917, 9.005, 5.545], [9.343, 5.241, 2.428], [3.634, 6.929, 5.9], [6.549, 1.821, 10.523], [4.233, 3.43, 5.874], [10.163, 3.715, 5.911], [5.506, 4.782, 8.617], [8.862, 10.265, 9.698], [9.761, 9.688, 2.673], [0.186, 7.382, 7.941], [0.309, 1.702, 8.367], [4.719, 0.887, 4.439], [6.643, 7.288, 0.777], [5.462, 9.618, 9.244], [6.865, 10.526, 2.146], [4.924, 3.791, 2.376]]}}, "run_times": ["melt and quench on the learned potential PET-MAD-S 1.6 (with VASP's single points, to correct its pressure), 6 runs (98 to 103 atoms): 7,264 to 11,682 s each on 4 vCPUs (AMD EPYC).", "r²SCAN+rVV10 relaxation in VASP, 6 runs (98 to 103 atoms): 405 to 1,722 s each on 16 vCPUs (AMD EPYC, Intel Xeon).", "r²SCAN response to a field in VASP, 4 runs (98 to 103 atoms): 1,251 to 2,973 s each on 16 vCPUs (AMD EPYC, Intel Xeon).", "r²SCAN+rVV10 force constants in VASP, 4 runs (98 to 103 atoms): 623 to 957 s each on 16 vCPUs (AMD EPYC, Intel Xeon).", "r²SCAN+rVV10 elastic constants in VASP, 6 runs (98 to 103 atoms): 1,071 to 1,890 s each on 16 vCPUs (AMD EPYC, Intel Xeon).", "HSE06 levels in VASP, 4 runs (98 to 103 atoms): 281 to 593 s each on 16 vCPUs (AMD EPYC, Intel Xeon).", "r²SCAN optical spectrum in VASP, 4 runs (98 to 103 atoms): 918 to 1,207 s each on 16 vCPUs (AMD EPYC, Intel Xeon)."]}